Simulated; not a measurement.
{"material": "amorphous SiO₂/largely crystalline HfO₂ with an oxide layer of 50% Ga and 50% Sc", "family": "dipole layers between amorphous silica and largely crystalline hafnia", "design": {"dopant": "Ga", "codopant": "Sc", "share": 50}, "added_cations_1e14_per_cm2": {"Ga": 3.63, "Sc": 3.63}, "method": "Learned potentials made this structure. NEP89 quenched the two films, and PET-MAD relaxed them, and then, with every mass set to 25 u, melted the middle of the stack at 5000 K, held it at 3200 K for 4.5 ps, cooled it to 1400 K in 9 ps and then to 100 K, and relaxed it. r²SCAN at 500 eV (PAW, Γ point, dipole correction) then relaxed it for up to 12 steps, towards 0.12 eV/Å. Atoms tagged 0 stayed where the potentials put them, and those tagged 2 moved as one body. The undoped stacks' and crystalline oxides' values were calculated beforehand in the DFT code, with the same PAW files. A threshold shift is the vacuum step of a blank, which is the same stack with a layer of HfO₂, less this stack's.", "check_against_measurements": "This method missed its check: for six elements, differences between mean shifts were 0.32 V off, where 0.25 was allowed and predicting no change gives 0.44. That supports a large change's direction, and not its size. The other quantities are unchecked. No measured shift was compared for Ga. Measured with Sc alone, in other stacks: −0.05 V for a whole film of its oxide, with fixed charge taken out (Adachi et al., ECS Transactions 11(4), 157, 2007).", "limits": "There is no silicon channel, gate metal or fixed charge, and the layer was put at the interface by hand. The potentials have no explicit long-range electrostatics. PET-MAD's energies favour large dipoles more than r²SCAN's do, so it probably exaggerates differences between layers. The slab's free faces can set its gap. The melt's height is fixed by an assumed volume for each oxide, which the added thickness mostly repeats.", "note": "This is one small glass. Its step scatters from glass to glass by 0.6 to 1.2 V, depending on the layer, so only the mean of many is a prediction. A state's shares are as the DFT code divides it among the atoms, and another division would give other shares.", "zero_of_the_shifts": "The blank only adds HfO₂ to HfO₂, which should shift nothing, yet its vacuum step lies 0.26 ± 0.05 V from that of the stack with no layer, for an unknown cause. So the zero of these shifts is unsure by about that much, and those from the blank were mostly more negative than the measured ones. This layer's mean shift is negative from the blank and positive from the stack with no layer, so the calculation doesn't show which way it moves a threshold.", "threshold_shift_of_all_cells_V": {"mean": -0.052, "standard_error": 0.061, "cells": 126, "mean_from_the_stack_with_no_layer": 0.207}, "r2SCAN": {"vacuum_step_hafnia_less_silica_eV": -1.49, "slab_gap_eV": 3.893, "highest_filled_state_shares": {"O": 0.95, "Si": 0.01, "Hf": 0.02, "Sc": 0.01, "Ga": 0.01}, "lowest_empty_state_shares": {"O": 0.54, "Si": 0.03, "Hf": 0.07, "Sc": 0.08, "Ga": 0.28}, "threshold_shift_V": -0.438, "largest_force_left_eV_per_angstrom": 1.174, "dopants": {"Ga": {"effective_coordination_number": 3.82, "oxygen_bond_angstrom": 1.868, "share_of_its_oxygens_on_Si": 0.67, "share_of_its_oxygens_on_Hf": 0.33}, "Sc": {"effective_coordination_number": 5.25, "oxygen_bond_angstrom": 2.109, "share_of_its_oxygens_on_Si": 0.2, "share_of_its_oxygens_on_Hf": 0.8}}, "Si_O_Si_bridges": 42, "oxygens_on_one_Si": 12, "O_O_bonds": 0}, "structure_from_the_learned_potentials": {"cell_angstrom": [10.5, 10.5, 29.0], "elements": "O O O O Si O O Si Si Si O O Si O O O O Si Si O O O O O Si Si O Si O O O O O Si Si Si O Si Si Si Si O O O O O O Si O O O O O O O O O O Si Si Si O O Si O O Si O O O Si O O O O O Hf O O Hf O O O O Hf O O O O O O O Hf O Hf O Hf O O Hf O O Hf Hf Hf Hf O Hf Hf O O Hf O O Hf O O O O O O Hf Hf O Hf O O O O O Hf Hf Hf O O Hf O Hf O O Hf O O O Sc O Sc O Sc Ga O Ga Ga O O Sc O O Ga O O O O O", "tags": "10110100000110001001000101100101011111111000110110010101111011101001000121111222212212211111221112221112111221121212212121112112121222221221122211111111111111111111", "positions_angstrom": [[2.424, 6.526, 10.586], [8.428, 9.501, 7.583], [1.224, 2.464, 9.797], [10.055, 2.47, 15.096], [6.46, 1.243, 6.106], [7.146, 6.777, 11.835], [7.334, 5.438, 5.823], [0.918, 10.482, 6.62], [5.293, 10.36, 8.351], [8.407, 6.592, 6.282], [3.147, 2.494, 6.189], [8.878, 4.584, 12.63], [6.408, 7.997, 11.147], [2.041, 4.934, 6.16], [6.105, 4.55, 8.073], [6.341, 0.931, 7.699], [5.235, 0.095, 9.92], [0.314, 2.493, 8.433], [7.405, 8.448, 8.278], [1.584, 9.768, 10.702], [0.814, 1.424, 7.343], [8.409, 8.034, 5.451], [5.873, 8.886, 7.89], [4.678, 5.136, 10.301], [0.693, 5.272, 7.027], [5.138, 10.275, 12.633], [5.377, 1.314, 12.08], [3.574, 0.929, 6.234], [9.287, 2.164, 8.826], [5.317, 2.734, 9.813], [3.861, 0.274, 7.71], [3.643, 9.798, 12.318], [2.281, 0.068, 5.722], [0.54, 9.386, 9.486], [0.906, 2.578, 15.997], [10.368, 4.95, 12.112], [6.857, 2.535, 14.401], [0.971, 6.473, 9.833], [9.039, 1.198, 10.117], [4.497, 5.065, 14.026], [2.056, 10.184, 12.249], [7.872, 6.982, 7.774], [10.147, 10.115, 5.672], [5.003, 0.852, 5.436], [6.293, 9.257, 12.167], [0.174, 7.869, 9.856], [0.218, 3.897, 7.692], [5.897, 1.449, 10.557], [1.909, 1.319, 12.175], [9.927, 5.966, 6.256], [1.153, 6.205, 8.255], [4.858, 7.608, 10.801], [7.592, 0.254, 5.446], [4.885, 1.112, 16.221], [3.555, 4.084, 8.2], [7.484, 1.253, 10.471], [4.022, 5.824, 12.663], [6.142, 5.441, 14.294], [0.874, 2.283, 11.407], [6.264, 4.364, 6.441], [3.941, 6.305, 11.114], [9.706, 10.274, 9.731], [10.484, 5.406, 10.546], [4.898, 4.13, 9.114], [9.852, 1.705, 11.424], [6.743, 2.852, 5.992], [3.355, 4.049, 6.574], [0.87, 3.676, 12.212], [0.94, 9.397, 7.824], [4.732, 4.597, 5.886], [8.635, 9.6, 5.974], [7.335, 8.447, 9.889], [4.513, 9.595, 21.748], [1.094, 7.278, 15.633], [3.087, 2.751, 18.038], [5.811, 4.457, 19.834], [9.406, 0.665, 18.112], [7.282, 0.849, 23.508], [1.984, 9.593, 21.542], [0.742, 2.595, 23.13], [7.281, 7.851, 23.52], [2.889, 9.209, 17.417], [7.281, 4.344, 23.514], [4.838, 4.349, 23.556], [8.2, 2.564, 15.727], [4.838, 7.843, 23.559], [4.517, 2.597, 21.743], [8.34, 7.786, 19.996], [8.362, 0.832, 19.89], [8.366, 2.498, 17.949], [2.947, 6.035, 17.795], [5.375, 0.046, 14.201], [5.987, 2.596, 23.137], [9.76, 9.595, 21.751], [4.355, 4.398, 18.412], [1.471, 4.09, 15.858], [7.024, 2.713, 19.466], [4.84, 0.848, 23.559], [7.233, 6.104, 21.559], [5.985, 9.595, 23.14], [5.912, 8.002, 16.213], [3.179, 7.884, 19.712], [6.988, 6.227, 16.141], [0.736, 6.096, 23.133], [1.61, 2.507, 19.406], [1.791, 9.529, 19.228], [4.23, 3.476, 14.047], [3.398, 7.846, 22.028], [5.981, 6.096, 23.14], [8.354, 4.454, 19.78], [0.325, 2.515, 17.587], [8.646, 7.847, 22.041], [3.094, 4.482, 19.945], [7.231, 9.597, 21.555], [7.0, 6.168, 19.49], [4.516, 6.098, 21.74], [10.094, 4.349, 23.561], [8.017, 0.596, 16.255], [2.035, 7.849, 23.506], [5.405, 9.768, 17.966], [9.762, 6.099, 21.747], [1.594, 6.082, 19.425], [6.876, 9.632, 19.526], [3.089, 0.723, 19.724], [3.402, 4.347, 22.025], [5.8, 7.833, 19.489], [5.629, 2.868, 17.944], [1.988, 2.598, 21.542], [5.578, 5.924, 17.714], [2.035, 4.343, 23.499], [4.468, 1.168, 18.161], [3.403, 0.846, 22.025], [8.649, 4.348, 22.04], [10.095, 0.847, 23.559], [9.764, 2.599, 21.747], [0.74, 9.593, 23.132], [0.272, 9.613, 17.454], [8.652, 0.847, 22.037], [2.035, 0.844, 23.496], [0.542, 0.746, 19.448], [4.458, 7.874, 17.935], [1.985, 6.102, 21.546], [10.092, 7.844, 23.564], [7.237, 2.602, 21.553], [9.609, 7.877, 18.322], [8.475, 6.786, 14.662], [9.573, 4.4, 18.111], [0.626, 7.934, 19.652], [1.587, 9.74, 15.731], [10.29, 6.821, 14.497], [0.459, 6.162, 13.014], [2.146, 5.767, 16.056], [5.149, 1.995, 14.566], [3.794, 5.803, 15.281], [0.595, 4.232, 19.575], [6.28, 10.045, 16.016], [1.426, 9.625, 13.65], [8.24, 9.467, 18.111], [7.644, 5.763, 13.178], [8.093, 6.573, 17.797], [8.123, 4.502, 16.363], [0.158, 6.094, 17.949], [1.752, 1.202, 15.823], [5.869, 0.999, 19.658]]}, "structure_after_r2SCAN": {"cell_angstrom": [10.5, 10.5, 29.0], "elements": "O O O O Si O O Si Si Si O O Si O O O O Si Si O O O O O Si Si O Si O O O O O Si Si Si O Si Si Si Si O O O O O O Si O O O O O O O O O O Si Si Si O O Si O O Si O O O Si O O O O O Hf O O Hf O O O O Hf O O O O O O O Hf O Hf O Hf O O Hf O O Hf Hf Hf Hf O Hf Hf O O Hf O O Hf O O O O O O Hf Hf O Hf O O O O O Hf Hf Hf O O Hf O Hf O O Hf O O O Sc O Sc O Sc Ga O Ga Ga O O Sc O O Ga O O O O O", "tags": "10110100000110001001000101100101011111111000110110010101111011101001000121111222212212211111221112221112111221121212212121112112121222221221122211111111111111111111", "positions_angstrom": [[2.476, 6.655, 10.511], [8.428, 9.501, 7.583], [1.239, 2.47, 9.782], [10.46, 2.916, 14.634], [6.46, 1.243, 6.106], [7.205, 6.766, 11.604], [7.334, 5.438, 5.823], [0.918, 10.482, 6.62], [5.293, 10.36, 8.351], [8.407, 6.592, 6.282], [3.147, 2.494, 6.189], [9.185, 4.802, 12.812], [6.435, 8.041, 11.053], [2.041, 4.934, 6.16], [6.105, 4.55, 8.073], [6.341, 0.931, 7.699], [5.244, 0.102, 9.923], [0.314, 2.493, 8.433], [7.405, 8.448, 8.278], [1.702, 9.747, 10.55], [0.814, 1.424, 7.343], [8.409, 8.034, 5.451], [5.873, 8.886, 7.89], [4.621, 5.084, 10.345], [0.693, 5.272, 7.027], [5.102, 10.288, 12.669], [5.355, 1.337, 12.061], [3.574, 0.929, 6.234], [9.287, 2.164, 8.826], [5.333, 2.728, 9.785], [3.861, 0.274, 7.71], [3.569, 9.852, 12.416], [2.281, 0.068, 5.722], [0.544, 9.397, 9.448], [1.237, 3.028, 15.62], [10.654, 5.088, 12.172], [7.273, 2.764, 13.806], [1.001, 6.522, 9.818], [9.061, 1.258, 10.156], [4.819, 5.384, 13.868], [2.004, 10.157, 12.086], [7.872, 6.982, 7.774], [10.147, 10.115, 5.672], [5.003, 0.852, 5.436], [6.177, 9.198, 12.175], [0.148, 7.896, 9.851], [0.218, 3.897, 7.692], [5.914, 1.456, 10.537], [1.833, 1.272, 12.139], [9.927, 5.966, 6.256], [1.153, 6.205, 8.255], [4.948, 7.638, 10.51], [7.592, 0.254, 5.446], [5.573, 1.76, 15.898], [3.555, 4.084, 8.2], [7.5, 1.246, 10.509], [4.183, 6.209, 12.608], [6.432, 5.867, 14.132], [0.897, 2.364, 11.395], [6.264, 4.364, 6.441], [3.999, 6.414, 11.006], [9.777, 10.339, 9.817], [10.57, 5.447, 10.576], [4.898, 4.13, 9.114], [9.836, 1.888, 11.437], [6.743, 2.852, 5.992], [3.355, 4.049, 6.574], [1.097, 3.763, 12.164], [0.94, 9.397, 7.824], [4.732, 4.597, 5.886], [8.635, 9.6, 5.974], [7.4, 8.613, 9.876], [4.773, 10.231, 21.34], [1.512, 7.872, 15.258], [3.356, 3.345, 17.615], [6.058, 5.095, 19.437], [9.654, 1.321, 17.697], [7.542, 1.484, 23.1], [2.244, 10.229, 21.134], [1.002, 3.231, 22.722], [7.541, 8.487, 23.111], [3.127, 9.782, 17.093], [7.541, 4.98, 23.106], [5.098, 4.985, 23.148], [8.587, 3.124, 15.13], [5.098, 8.479, 23.151], [4.777, 3.233, 21.335], [8.601, 8.45, 19.579], [8.619, 1.428, 19.469], [8.615, 3.145, 17.517], [3.218, 6.704, 17.431], [5.429, 0.202, 14.156], [6.247, 3.232, 22.728], [10.02, 10.23, 21.343], [4.605, 5.039, 17.961], [1.72, 4.581, 15.599], [7.288, 3.367, 19.044], [5.1, 1.483, 23.151], [7.493, 6.74, 21.15], [6.245, 10.231, 22.732], [6.324, 8.573, 15.907], [3.472, 8.52, 19.368], [7.37, 6.846, 15.764], [0.996, 6.732, 22.724], [1.879, 3.078, 18.982], [2.064, 10.146, 18.931], [4.656, 3.802, 13.698], [3.659, 8.481, 21.619], [6.241, 6.732, 22.732], [8.628, 5.074, 19.385], [0.599, 2.922, 17.176], [8.906, 8.483, 21.633], [3.36, 5.107, 19.525], [7.491, 10.233, 21.146], [7.252, 6.761, 19.102], [4.776, 6.733, 21.332], [10.354, 4.985, 23.153], [8.525, 1.217, 15.849], [2.295, 8.484, 23.098], [5.625, 10.355, 17.606], [10.022, 6.735, 21.338], [1.86, 6.671, 19.025], [7.115, 10.254, 19.128], [3.373, 1.355, 19.332], [3.662, 4.982, 21.616], [6.072, 8.438, 19.135], [5.889, 3.541, 17.56], [2.248, 3.234, 21.134], [5.902, 6.552, 17.34], [2.295, 4.978, 23.091], [4.78, 1.814, 17.709], [3.664, 1.482, 21.617], [8.91, 4.983, 21.631], [10.355, 1.483, 23.151], [10.024, 3.235, 21.339], [1.0, 10.229, 22.724], [0.494, 10.16, 17.123], [8.912, 1.482, 21.628], [2.295, 1.479, 23.088], [0.807, 1.325, 19.101], [4.742, 8.464, 17.597], [2.246, 6.738, 21.138], [10.353, 8.48, 23.155], [7.497, 3.237, 21.145], [9.88, 8.476, 17.961], [8.863, 7.465, 14.234], [9.791, 5.074, 17.628], [0.892, 8.529, 19.291], [1.821, 10.13, 15.609], [10.763, 7.775, 13.874], [0.842, 6.347, 12.907], [2.367, 6.28, 15.714], [5.566, 2.27, 14.07], [4.094, 5.966, 15.19], [0.863, 4.812, 19.066], [6.776, 10.572, 15.811], [1.168, 9.501, 13.322], [8.379, 10.076, 17.616], [8.018, 6.151, 13.036], [8.458, 7.034, 17.456], [8.506, 5.067, 15.832], [0.462, 6.743, 17.532], [2.085, 1.627, 15.461], [6.139, 1.641, 19.216]]}, "run_times": ["melt and quench of 2 cells with the learned potential PET-MAD, 64 runs (164 atoms): 2,582 to 6,351 s each on 4 vCPUs (AMD EPYC, Intel Xeon).", "r²SCAN relaxation, 127 runs (164 atoms): 113 to 1,102 s each on 16 vCPUs (AMD EPYC, Intel Xeon).", "HSE06 single point, 4 runs (164 atoms): 692 to 893 s each on 16 vCPUs (AMD EPYC, Intel Xeon)."]}